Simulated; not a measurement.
{"formula": "RbY(TeO3)2", "space_group": "Pnma", "property": "orbital make-up of the electronic states", "method": {"name": "r²SCAN, with Löwdin's projections of the states", "program": "our DFT code", "known_error": "In our tests on 61 crystals, our DFT code and VASP agreed within 0.05 eV on a centre and 1 point on a share nine times in ten, but another choice of orbitals often changes a share by 10 to 60% of itself, and typically moves a centre by 0.1 eV, or by 0.3 for an early metal's d and 0.7 for a metal's p."}, "notes": ["Our DFT code projects the states on free atoms' orbitals, made orthogonal by Löwdin's method, and our own script averages over energy, so counts and shares are approximate.", "A shell's centre is the mean energy of the middle 80% of its filled states, over all its element's atoms, and its marks are the means around their 10% and 90% points. Its count includes its share of the bonds, so a formally empty shell has one too.", "What a shell has below the lowest energy that is counted, as in the 2s bands of N, O and F, is left out, so its count can be short.", "Energies are from the valence-band top, and states are counted down to −12 eV, or −17 for Rb 4p and Te 5s. A shell may have gaps between its marks, so its centre is a mean and needn't be a level. Weight in a distant band can pull a mark far out, and the centre too.", "The shares of the highest filled and the lowest empty state are means over any states that are degenerate with them. Those within 0.3 eV can differ, since a flatter band nearby can outweigh that state.", "The rest of the states lies in shells that aren't named, such as most elements' outer s, or in no orbital, as between the atoms. Most metals' empty p shells aren't projected on, so their neighbours' counts and shares take in part of that weight.", "The d shell of Y is wide enough to take in part of the neighbours' states, so its weight in the filled states can be too high.", "These states are calculated without spin–orbit coupling, which would split Rb 4p and Te 5p.", "The remaining notes are on the crystal's structure and ground state.", "The gap in r²SCAN is typically 20 to 30% too narrow, by our tests."], "structure": {"cell": {"a": 13.821, "b": 6.062, "c": 8.679}, "sites": [["Rb", "4c", 0.1338, 0.25, 0.0045], ["Y", "4c", 0.4073, 0.25, 0.7875], ["Te", "4c", 0.1954, 0.25, 0.506], ["Te", "4c", 0.4232, 0.25, 0.2165], ["O", "4c", 0.3273, 0.25, 0.5571], ["O", "4c", 0.4778, 0.25, 0.0203], ["O", "8d", 0.0081, 0.5143, 0.8003], ["O", "8d", 0.1985, 0.0131, 0.3691]], "relaxed_in": "r²SCAN", "starting_structure": "a measured one from the Crystallography Open Database"}, "values": {"filled_shells": {"Rb 4p": {"electrons_per_atom": 6.0, "centre_eV": -8.82, "lower_mark_eV": -9.0, "upper_mark_eV": -8.7}, "Y 4d": {"electrons_per_atom": 1.2, "centre_eV": -2.98, "lower_mark_eV": -6.1, "upper_mark_eV": -1.3}, "Te 5s": {"electrons_per_atom": 1.2, "centre_eV": -8.05, "lower_mark_eV": -9.4, "upper_mark_eV": -0.9}, "Te 5p": {"electrons_per_atom": 2.0, "centre_eV": -4.03, "lower_mark_eV": -5.2, "upper_mark_eV": -1.4}, "O 2p": {"electrons_per_atom": 5.0, "centre_eV": -2.26, "lower_mark_eV": -5.0, "upper_mark_eV": -0.8}}, "shares_within_0.3_eV_of_the_valence_band_top_percent": {"O 2p": 73, "Te 5s": 12, "Te 5p": 11, "Y 4d": 1, "the rest": 4}, "shares_within_0.3_eV_of_the_conduction_band_bottom_percent": {"Te 5p": 52, "O 2p": 25, "Y 4d": 4, "the rest": 18}, "shares_of_the_highest_filled_state_percent": {"O 2p": 73, "Te 5s": 12, "Te 5p": 11, "the rest": 3}, "shares_of_the_lowest_empty_state_percent": {"Te 5p": 52, "O 2p": 27, "Y 4d": 4, "the rest": 17}}, "ground_state": {"method": "r²SCAN", "program": "our DFT code", "energy_above_hull_meV_per_atom": 0, "magnetic_order": "none"}, "notes_on_the_results": {"notes": ["The highest energy at which Rb 4p holds most of the states is −8.62 eV, and the next band begins 3.60 eV above that."]}, "run_times": {"this_property": ["Our DFT code, r²SCAN single point with density of states (40 atoms, 36 k-points, 252-point k-mesh for the density of states): 92 s on 16 vCPUs (AMD EPYC)."]}}